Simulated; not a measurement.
{"formula": "CuBSe2", "space_group": "Pna2_1", "property": "point defect", "of": {"defect": "Cr on Cu's site"}, "method": {"name": "r²SCAN supercell at one k-point, searched from several starting structures in PBEsol, corrected for its size, and set against HSE06's band edges", "program": "VASP 6.6.1, with our DFT code for the band edges and the permittivity, and pydefect 0.10.1 for the correction", "known_error": "Twenty-nine levels of Ti to Cu, nearly all in tetrahedral semiconductors, were 0.2 eV from measured ones on average, but both in gaps of over 3.5 eV were 0.8 too high; formation energies were 0.5 eV off for Schottky and Frenkel pairs, nearly all in halides, and a like calculation of neutral oxygen vacancies was 0.8 eV off."}, "notes": ["Charges from +3 to −1 were calculated, in a supercell of 64 atoms whose images lie 11.3 Å apart. There, at one mean-value k-point, away from Γ, VASP relaxed 28 defect structures with PBEsol, and then, with r²SCAN, the best at each charge that the defect held. A relaxation stops, often at its first step in the second functional, once it is predicted to gain under 4 meV more in the first or 8 meV in the second, and that gain is counted. One that runs out of steps may have up to 50 meV left. The size correction (after Kumagai and Oba) uses a static permittivity of 9.3 to 9.8 by axis.", "The remaining notes are on the crystal's structure and ground state.", "r²SCAN puts Cu's and Ag's filled d levels too high, so such a compound's gap is typically 0.6 to 1.1 eV too narrow, and can close."], "caution": "Some of these results are doubtful; see the notes after them.", "structure": {"cell": {"a": 6.137, "b": 7.381, "c": 5.986}, "sites": [["Cu", "4a", 0.0876, 0.1257, 0], ["B", "4a", 0.0647, 0.6266, 0.0084], ["Se", "4a", 0.0577, 0.6044, 0.6558], ["Se", "4a", 0.1072, 0.144, 0.607]], "relaxed_in": "r²SCAN", "starting_structure": "a calculated one from the Alexandria database"}, "values": {"host_band_gap_eV": 2.6, "stable_charges": [1, 0], "further_charges_may_be_stable": true, "transition_levels": [{"charges": "+1/0", "above_valence_band_eV": 0.67, "below_conduction_band_eV": 1.93}], "formation_energy_with_fermi_level_at_valence_band_top_eV": {"+2": 2.33, "+1": 1.68, "0": 2.35}, "formation_energy_with_fermi_level_in_mid_gap_eV": 2.35, "growth_for_these_energies": {"favours_the_defect": "most", "chemical_potentials_from_elements_at_0_K_eV": {"Cr": -1.8, "Cu": -0.13}, "in_equilibrium_with": ["the phases into which the crystal would decompose, in its place", "solid BSe from our own calculations", "solid Cu₃BSe₄ from Alexandria", "solid B₇Se₃ from our own calculations", "solid CuCr₂Se₄ from the Materials Project"]}, "unpaired_electrons": {"+1": 4, "0": 5}, "capture_of_a_carrier": {"charge_before": 1, "captures": "electron", "zero_phonon_line_eV": 1.93, "relaxation_energy_eV": 0.12, "mean_phonon_energy_meV": 34, "huang_rhys_factor": 3.6, "classical_barrier_to_nonradiative_capture_eV": 6.72, "emission_peak_if_radiative_eV": 1.81, "emission_width_at_300_K_eV": 0.2}}, "ground_state": {"method": "r²SCAN", "program": "our DFT code", "energy_above_hull_meV_per_atom": 44, "magnetic_order": "none"}, "notes_on_the_results": {"notes": ["Aligned by the mean electrostatic potential, HSE06's valence-band top lies 0.55 eV below r²SCAN's, and its conduction-band bottom 0.19 eV above r²SCAN's, whose gap is 1.86 eV with the supercell's settings. Unless it is said below, a deep level stays put while those edges move, so its depth changes by that edge's shift.", "At a charge of +1, with four unpaired electrons and 91% of the atoms' spin on one Cr, it has 4 Se at 2.42 to 2.54 Å, where Cu had 4 Se at 2.36 to 2.41 Å. At a charge of 0, with five unpaired electrons and 92% of the atoms' spin on one Cr, it has 4 Se at 2.47 to 2.50 Å, where Cu had 4 Se at 2.36 to 2.41 Å.", "These energies put the crystal 44 meV per atom above its competing phases of other formulas, so it is taken as level with them, which narrows the chemical potentials' range or fixes them.", "At a charge of +1 the defect can capture an electron from the conduction-band bottom, which frees 1.93 eV. The atoms then move, by 2.3 amu^½ Å in mass-weighted distance, and give 0.12 eV to phonons, so the emission peaks at 1.81 eV. By the forces that set off that motion, the phonons' mean energy is 34 meV, and so the Huang–Rhys factor is 3.6. That makes the band 0.15 eV wide at half its height in the cold, and 0.20 eV at 300 K. The two states' parabolas cross 6.7 eV up, which is the classical barrier to capture without light. Any error in HSE06's gap passes into these energies. Stiff modes rule the phonons' mean energy, so the Huang–Rhys factor is a lower bound. This isn't the light of a transition within Cr's own d or f shells, which wasn't calculated. In our tests in GaN, this method's emission peaks were 0.15 to 0.9 eV too low.", "Where Cr has a partly filled d or f shell, its levels are less sure, since r²SCAN misplaces such a shell. At a charge of +2 a state with five unpaired electrons lay lowest in PBEsol, but had some of its charge in a band. So the one that was kept, with three unpaired electrons, may be an excited state, and that charge more stable than it seems.", "With the Fermi level at the valence-band top, the formation energy is 4.83 eV at a charge of +3. By these runs that charge is never stable, and in a larger cell the defect may not keep it.", "At a charge of +2, where it isn't stable, the last carriers may be the band's own, which only so small a cell holds near the defect. Only the nearest neighbours are listed, so longer bonds may be left out. HSE06 often makes so wide a gap too narrow, by a few tenths of an eV or, in the widest, by over 2 eV, so levels may lie further from one edge or both than is given, and one just inside the true gap may be missed. The edges' error also passes into the formation energies of charged states, and of those with a shallow or localised carrier.", "Another form of this crystal is 2 meV per atom lower, so this one may be unstable to a distortion that this supercell can't hold."]}, "run_times": {"this_property": ["Our DFT code, r²SCAN single point (16 atoms, 36 k-points): 13 s on 4 vCPUs (AMD EPYC).", "Our DFT code, HSE06 single point with band energies (16 atoms, 32 k-points, bands at 4 k-points): 2.3 min on 16 vCPUs (AMD EPYC).", "Our DFT code, r²SCAN single point with band energies (16 atoms, 64 k-points, bands at 4 k-points): 21 s on 4 vCPUs (AMD EPYC).", "Our DFT code, r²SCAN DFPT Γ-point phonons, permittivity and Born charges with their ground state (16 atoms, 72 k-points, further k-points of its own for the field's response): 2.1 min on 16 vCPUs (AMD EPYC).", "pydefect, finite-size charge corrections, 32 runs: 2 to 3 s each on 4 vCPUs (AMD EPYC), summing to 66 s.", "Its runs, timed or not, include those on the perfect crystal, and any on an element, but not those behind its hull of competing phases."]}}